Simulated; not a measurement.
{"formula": "Nd3Si2O8Cl", "space_group": "C2/c", "property": "electronic permittivity and Born charges", "method": {"name": "HSE06 perturbation theory, with the ions held, on the structure from r²SCAN", "program": "our DFT code", "known_error": "In our tests of HSE06 on 19 crystals without moments, the electronic permittivity was typically 2% from the measured one, and at worst 35% too low, but no tested crystal had 4f in the core."}, "notes": ["The indices and the reflectance, at normal incidence, hold well below the gap and above the vibrations, and the polarisability is by Clausius and Mossotti's relation. A single permittivity is a mean over directions, and the single index and the reflectance follow from the mean electronic permittivity. The principal indices are listed lowest first, and the birefringence is their spread.", "Tensors have x along a and y in the plane of a and b, and a Born tensor is that of the atom at its site's listed position, with a row for each direction of the field. An element's sites are numbered in the structure's order.", "The structure's stability wasn't tested in HSE06.", "The remaining notes are on the crystal's structure and ground state.", "Nd is calculated as trivalent, with its 4f electrons held in the core, so their moment and levels are left out. Its PAW file is pslibrary's, regenerated with an added f projector that was set by agreement with VASP.", "The gap in r²SCAN is usually too narrow, but the 4f levels that are left out, above all Pr's and Tb's, can really lie inside a wide gap, and make the real one narrower still."], "structure": {"cell": {"a": 14.138, "b": 6.423, "c": 8.778, "beta": 98.27}, "sites": [["Nd", "4e", 0, 0.0729, 0.25], ["Nd", "8f", 0.1861, 0.394, 0.672], ["Si", "8f", 0.1583, 0.0536, 0.0259], ["O", "8f", 0.0773, 0.1265, 0.5334], ["O", "8f", 0.1452, 0.2375, 0.1464], ["O", "8f", 0.1541, 0.1127, 0.8458], ["O", "8f", 0.238, 0.4416, 0.419], ["Cl", "4e", 0, 0.5234, 0.25]], "relaxed_in": "r²SCAN", "starting_structure": "a measured one from the Crystallography Open Database"}, "values": {"electronic_permittivity": 3.39, "refractive_index": 1.84, "principal_refractive_indices": [1.822, 1.842, 1.856], "birefringence": 0.034, "reflectance_below_the_gap": 0.087, "electronic_polarisability_Å3_per_formula_unit": 20.9, "electronic_permittivity_tensor": [[3.4, 0, -0.06], [0, 3.39, 0], [-0.06, 0, 3.37]], "born_charges_e": [{"site": "Nd1", "mean": 3.98, "tensor": [[4.43, 0, -0.04], [0, 3.51, 0], [-0.01, 0, 4.0]]}, {"site": "Nd2", "mean": 3.98, "tensor": [[3.73, 0.24, -0.15], [0.17, 4.35, 0.11], [-0.15, 0.1, 3.86]]}, {"site": "Si", "mean": 2.94, "tensor": [[2.75, 0.05, -0.07], [-0.03, 2.76, 0.12], [-0.1, 0.04, 3.31]]}, {"site": "O1", "mean": -2.05, "tensor": [[-2.01, 0.02, -0.11], [0.02, -1.97, -0.16], [-0.14, -0.21, -2.18]]}, {"site": "O2", "mean": -2.05, "tensor": [[-1.93, -0.11, 0.15], [-0.11, -2.5, -0.4], [0.18, -0.4, -1.73]]}, {"site": "O3", "mean": -2.09, "tensor": [[-1.96, -0.22, 0.06], [-0.2, -1.8, 0.37], [0.06, 0.39, -2.52]]}, {"site": "O4", "mean": -2.09, "tensor": [[-1.96, -0.16, 0.02], [-0.16, -1.88, 0.15], [0.04, 0.11, -2.44]]}, {"site": "Cl", "mean": -1.25, "tensor": [[-1.69, 0, 0.25], [0, -1.43, 0], [0.23, 0, -0.64]]}]}, "ground_state": {"method": "r²SCAN", "program": "our DFT code", "energy_above_hull_meV_per_atom": 0, "magnetic_order_without_4f_moments": "none"}, "run_times": {"this_property": ["Our DFT code, HSE06 single point (28 atoms, 9 k-points): 51 s on 16 vCPUs (Intel Xeon).", "Our DFT code, HSE06 DFPT permittivity and Born charges with their ground state (28 atoms, 9 k-points): 8.3 min on 16 vCPUs (Intel Xeon).", "Together these used 2.5 vCPU-hours."]}}